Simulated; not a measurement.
{"formula": "Mg2Rh", "space_group": "I4/mmm", "property": "electron–phonon coupling and superconductivity", "method": {"name": "Harmonic phonons and their coupling to the electrons by linear response in r²SCAN, without spin–orbit coupling, and then the isotropic Eliashberg equations, with an assumed μ* of 0.13, the conventional value (arXiv:cond-mat/9604124), which we take at the phonons' root mean square energy", "program": "dft", "known_error": "In our tests on 39 superconductors it gave 0.3 to 5.5 times the measured transition temperature, and typically 1.3 times, on 20 its λ was typically 1.5 times the value inferred from experiment, and a few metals that hardly superconduct, or don't, got transitions of up to 12 K."}, "notes": ["The mesh of phonons stands for a supercell 13 Å wide. The electrons' smearing of 0.4 eV, with which the phonons were calculated, can hide a weak charge-density wave. For the sums over the Fermi surface, the phonons and their coupling were interpolated onto a much denser mesh.", "A transition temperature of zero means that none was found down to 0.1 K."], "values": {"electron_phonon_coupling_lambda": 0.17, "lambda_by_the_element_that_moves": {"Mg": 0.08, "Rh": 0.09}, "three_lowest_branches_share_of_lambda_percent": 62, "most_strongly_coupled_share_of_the_zone_that_gives_half_of_lambda_percent": 40, "superconducting_temperature_K": 0.0, "superconducting_temperature_at_other_mu_star_K": {"0.10": 0, "0.16": 0}, "superconducting_temperature_anisotropic_K": 0.0, "sommerfeld_coefficient_with_phonon_enhancement_mJ_per_K2_per_mol_of_formula_units": 2.5, "states_of_both_spins_at_fermi_level_per_eV_per_atom": 0.3, "plasma_energy_eV": 5.6, "root_mean_square_fermi_speed_1e6_m_per_s": 0.81, "coupling_weighted_logarithmic_mean_phonon_energy_meV": 16, "coupling_weighted_root_mean_square_phonon_energy_meV": 24, "lambda_times_mean_square_phonon_energy_meV2": 93, "phonon_energy_below_which_half_of_lambda_lies_meV": 15, "highest_phonon_energy_meV": 43}, "structure": {"cell": {"a": 3.184, "c": 9.988}, "sites": [["Mg", "4e", 0, 0, 0.3563], ["Rh", "2a", 0, 0, 0]], "relaxed_in": "r²SCAN", "starting_structure": "a calculated one from the Materials Project"}, "ground_state": {"method": "r²SCAN", "program": "dft", "energy_above_hull_meV_per_atom": 0, "magnetic_order": "none"}, "notes_on_the_results": {"notes": ["With an eighth of the points on the mesh for the Fermi surface, λ comes out within 1%. The full mesh's density of states is within 3% of the converged one. The phonons' own mesh wasn't refined. At q = (0.5, 0, 0.5) in the reciprocal axes of the cell that is given, where a distortion would double the primitive cell, the phonons are merely interpolated, so an instability there could be missed."]}, "run_times": {"this_property": ["r²SCAN single point (3 atoms, 200 k-points): 5 s on 4 vCPUs (AMD EPYC).", "r²SCAN relaxation (3 atoms, 800 k-points, 2 steps): 9 s on 4 vCPUs (AMD EPYC).", "r²SCAN relaxation (3 atoms, 3,969 k-points, 2 steps): 6 s on 16 vCPUs (AMD EPYC).", "r²SCAN DFPT electron–phonon coupling with its ground state, Boltzmann resistivity and Eliashberg equations (3 atoms, 864 k-points, 32-point q-mesh, 16,384-point fine k- and q-mesh): 21 min on 16 vCPUs (AMD EPYC).", "Together these used 5.5 vCPU-hours."]}}